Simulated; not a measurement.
{"formula": "CsRbCN2", "space_group": "Cm", "property": "spin–orbit splittings at the band edges", "method": {"name": "r²SCAN with spin–orbit coupling", "program": "dft", "known_error": "In our tests on 11 semiconductors with no atom heavier than tellurium, r²SCAN's split-off energies were typically 5% under the measured ones (in Carrier and Wei, arXiv:cond-mat/0403409), while its gaps are usually too narrow, and its spin splittings have had only one test against measurement (Sakano et al., arXiv:1205.3005)."}, "notes": ["The bands, and so the gap, were made self-consistent with spin–orbit coupling, with no atom moved.", "Coordinates of k are in the reciprocal axes of the conventional cell.", "The remaining notes are on the crystal's structure and ground state.", "The gap in r²SCAN is typically 20 to 30% too narrow, by our tests."], "values": {"r²SCAN_gap_without_the_coupling_eV": 3.28, "r²SCAN_gap_with_the_coupling_eV": 3.28, "valence_top_at": "zone-boundary point k = (1, 0, −0.5)", "conduction_bottom_at": "Γ", "valence_spin_splitting_meV": 0, "valence_spin_splitting_coefficient_α_eV_Å": "under 0.05", "conduction_spin_splitting_meV": 0, "conduction_spin_splitting_coefficient_α_eV_Å": "under 0.05"}, "structure": {"cell": {"a": 6.283, "b": 6.169, "c": 6.134, "beta": 108.14}, "sites": [["Cs", "2a", 0, 0, 0], ["Rb", "2a", 0.3581, 0, 0.578], ["C", "2a", 0.6714, 0, 0.2892], ["N", "2a", 0.5221, 0, 0.1021], ["N", "2a", 0.8219, 0, 0.4763]], "relaxed_in": "r²SCAN", "starting_structure": "a calculated one from the Open Quantum Materials Database"}, "ground_state": {"method": "r²SCAN", "program": "dft", "energy_above_hull_meV_per_atom": 13, "magnetic_order": "none"}, "notes_on_the_results": {"notes": ["Without the coupling, neither edge is a threefold level that lies clear of the other bands, so no split-off energy is given.", "Spins at the valence edge: the band's two branches lie within 1 meV of each other. Near the zone-boundary point k = (1, 0, −0.5) they have no splitting that is linear in k, or one with a coefficient under 0.05 eV Å. The fit gives about 0.014, which is too small to be resolved here.", "Spins at the conduction edge: the band's two branches lie within 1 meV of each other. Near Γ they have no splitting that is linear in k, or one with a coefficient under 0.05 eV Å. The fit gives about 0.006, which is too small to be resolved here."]}, "run_times": {"this_property": ["r²SCAN+SOC single point with band energies (5 atoms, 100 k-points, with a search for the band edges over many further k-points): 16 s on 16 vCPUs (Intel Xeon)."]}}